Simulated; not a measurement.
{"step": "AlH2(N(CH3)3)* → AlH2* + N(CH3)3*", "face": "IrAl(110)", "about": "Part of a network of reactions for the thermal atomic layer deposition of IrAl on itself. The slab was cut from the crystal at rev-vdW-DF2's lattice (a = 3.006 Å), and is 6.5 Å thick, with its lowest 50% of atoms held and Al and Ir outermost. In rev-vdW-DF2 it had the lowest surface energy, by only 1 to 3%, of 8 endings of 5 low-index faces that aren't polar, each in its smallest cell, at chemical potentials midway between those of the film's equilibria with its two neighbouring solids. In rev-vdW-DF2's tests of this slab with Cl, CO and an adatom, a finer k-mesh than the energies' moved an energy of adsorption by up to 0.04 eV (2.2%), a wider cell (where the site was the same) by 0.02 eV (1.0%), and more held layers by 0.08 eV (4.1%), where the percentages are of those energies' mean size.", "method": "Plane-wave PAW DFT in our DFT code. rev-vdW-DF2 made the structures and vibrations, from starts that learned potentials proposed, and r²SCAN+rVV10, optB88-vdW and RPBE are single points on those structures. optB88-vdW is close kin to rev-vdW-DF2, so their agreement shows little, and RPBE has no dispersion, so it binds large fragments too weakly. A star marks what is adsorbed. Each fragment is alone in its cell on a clean face, where a film that grows is crowded and rough. Energies are electronic, with no zero-point energy unless they say so. The slab is Al32Ir32, with its lowest 32 atoms held, in a cell of 1.02 nm² by 25 Å, with a dipole correction. Its k-mesh is 2×2 shifted for structures and 3×3 for energies, which are extrapolated from a Gaussian smearing of 0.2 eV. Each energy had a search for lower electronic states. rev-vdW-DF2's also tested for a magnet, and the other methods have spin only where it found one. Wavenumbers are with the slab held still, so by the reduced mass the stretch of a bond to one of its atoms is too low, by up to about half where that atom is much the lighter. Reactants and products are each at their lowest found, and apart, from runs that aren't among those timed here. Atoms count as bonded within 1.22 times the sum of their covalent radii plus 0.1 Å, and hollows of different stacking aren't told apart.", "search": "The learned potential PET-MAD began 18 scans and 40 guesses with the bonds half made, and refined the lowest, which it also tried at 24 other places. Another learned potential climbed from 32 copies of the lowest tops. A second search began from a low pose of AlH2(N(CH3)3)* that DFT had relaxed, and DFT also tried pulling that apart. DFT tried 5 of the lowest paths, and a lower one may exist. Moves between sites and conformers are taken to be faster than the step. One calculator jumped between all these structures, which is the likely cause of any warning on its trajectory's energy.", "known_errors": ["Against 15 barriers of small molecules on Ru, Rh, Ir and NiAl, derived from measurements (three are those of functionals that match molecular beams, one of them RPBE), the mean absolute error was 0.41 eV (46% of the mean size) in rev-vdW-DF2, 0.50 (55%) in r²SCAN+rVV10, 0.35 (39%) in optB88-vdW and 0.16 (18%) in RPBE. On average rev-vdW-DF2 put the 7 from the gas 0.56 eV (77%) too low, the 5 splittings on the surface 0.29 eV (31%) too low and the 3 recombinations 0.28 eV (22%) too high. In rev-vdW-DF2, 29 differences between them of over 0.2 eV (0.87 on average) were 58% off, and 86% had the right sign. So rev-vdW-DF2 missed our pass mark (0.2 eV and 25%, with differences under 50% off and 85% right in sign). RPBE met it. Trends between faces are barely tested. No measured case had a halogen, a precursor or a large ligand, or was on Mo or a silicide.", "In all 26 whole reactions that were checked against tabulated enthalpies (of metal halides, carbonyls and RuO₄), all four methods put the way from the gaseous precursor to the film too far uphill, by a mean 1.6 to 1.9 eV a molecule (47% to 57% of the mean size). Their spread doesn't show this error, and how it's shared among the steps is unknown.", "A random 162 steps were searched again on PET-MAD alone, about three times as hard and from another seed. In rev-vdW-DF2 its top was over 0.1 eV lower (about 14% of a typical barrier) in 24, and that much higher in 11. Only 10 of the lower ones were converged saddles that lead to the products, and those were at most 0.5 eV lower.", "As a test of the program alone, VASP made r²SCAN+rVV10 single points on the same structures for 1099 steps of smaller fragments without spin. Its barriers differed from our DFT code's by a mean 0.004 eV (0.6% of their mean size), and by at most 0.03."], "outcome": "On the lowest proposed path DFT couldn't converge this step's saddle, so the barrier is only an estimate, which may be too high or too low. The top is no stationary point: DFT relaxed it with its reacting coordinates held where PET-MAD's path was highest, and with springs on any other bond within the adsorbate that was about to part. ", "reaction_energy_eV": {"rev-vdW-DF2": 0.15, "r²SCAN+rVV10": 0.2, "optB88-vdW": 0.13, "RPBE": 0.31, "range": "0.18 eV, 91% of their mean size (0.07 eV without RPBE)", "signs": "agree"}, "in_rev-vdW-DF2": {"apart": {"AlH2(N(CH3)3)*": "Al to 2 Al and 2 Ir; H to 1 Ir", "AlH2*": "Al to 2 Al and 2 Ir; H to 1 Ir", "N(CH3)3*": "N to 1 Al"}, "at_the_top": {"bonds_to_the_slab_Å": {"Al1–Ir(s)": [2.41, 2.51], "Al1–Al(s)": [2.92, 2.97], "H15–Ir(s)": [1.66]}, "own_bonds_Å": {"C2–N6": 1.46, "N6–C7": 1.46, "N6–C11": 1.46, "Al1–H15": 1.9, "Al1–H16": 1.58}, "bader_charge_e": 0.98, "bader_charges_e": {"Al1": 1.99, "C2": 0.33, "N6": -0.96, "C7": 0.32, "C11": 0.34}, "work_function_eV": {"clean": 5.22, "with_it": 4.73}, "d_band_centre_of_the_bonded_atoms_when_clean_eV": -1.69, "largest_move_of_a_slab_atom_Å": 0.19, "wavenumbers_cm-1": "30i 20 42 44 67 72 99 191 215 266 278 291 340 377 411 416 419 515 818 918 1022 1024 1033 1082 1084 1165 1249 1255 1387 1391 1420 1425 1426 1429 1444 1451 1455 1867 1901 2809 2814 2827 2941 2945 2974 2992 2994 3025", "structure_Å": "Al1 0.00 0.00 1.83; C2 3.84 -0.97 3.69; H3 4.41 -1.17 2.76; H4 2.99 -1.66 3.72; H5 4.50 -1.18 4.56; N6 3.37 0.41 3.67; C7 4.49 1.34 3.58; H8 5.10 1.12 2.69; H9 5.15 1.28 4.47; H10 4.12 2.37 3.50; C11 2.57 0.70 4.86; H12 3.17 0.62 5.79; H13 2.17 1.73 4.80; H14 1.72 0.01 4.92; H15 1.30 1.35 1.56; H16 -0.11 0.06 3.41; Al(s) 1.89 -1.22 -0.11; Al(s) -1.72 1.35 -0.10; Ir(s) 0.96 1.34 -0.06; Ir(s) -0.76 -1.14 -0.15"}}, "notes": ["Another path has a saddle in rev-vdW-DF2, at +0.71 eV from this top."], "doubts": ["Some of these results are doubtful; see the notes after them."], "notes_on_the_results": {"doubts": ["AlH2(N(CH3)3)* is 0.96 eV higher in rev-vdW-DF2 in the lowest pose found with no bond past the usual limit.", "AlH2* is 0.77 eV higher in rev-vdW-DF2 in the lowest pose found with no bond past the usual limit."]}, "run_times": ["a search for a fragment's poses with the learned potential PET-MAD (80 atoms): 416 s on 16 vCPUs (AMD EPYC).", "a search for a step's saddles with the learned potential PET-MAD, 2 runs (80 atoms): 1,332 to 1,530 s each on 16 vCPUs (Intel Xeon).", "rev-vdW-DF2 search for a saddle and its ends in our DFT code, with the learned potential PET-MAD choosing the steps, 5 runs (80 atoms): 279 to 1,476 s each on 16 vCPUs (AMD EPYC, Intel Xeon).", "rev-vdW-DF2 relaxation of a slab in our DFT code (64 atoms): 18 s on 16 vCPUs (AMD EPYC).", "rev-vdW-DF2 single point on a slab in our DFT code, with a search for lower electronic states, 3 runs (64 to 80 atoms): 13 to 185 s each on 16 vCPUs (AMD EPYC).", "r²SCAN+rVV10 single point on a slab in our DFT code, with a search for lower electronic states, 2 runs (64 to 80 atoms): 79 to 88 s each on 16 vCPUs (AMD EPYC).", "optB88-vdW single point on a slab in our DFT code, with a search for lower electronic states, 2 runs (64 to 80 atoms): 30 to 78 s each on 16 vCPUs (AMD EPYC, Intel Xeon).", "RPBE single point on a slab in our DFT code, with a search for lower electronic states, 2 runs (64 to 80 atoms): 19 to 77 s each on 16 vCPUs (AMD EPYC, Intel Xeon).", "searches for saddles and their ends with a learned potential, and not DFT (80 atoms): 9 s on one shared H100.", "rev-vdW-DF2 relaxation of a held top in our DFT code, with the learned potential PET-MAD choosing the steps (80 atoms): 49 s on 16 vCPUs (AMD EPYC).", "rev-vdW-DF2 force constants of an adsorbate by finite differences in our DFT code, 3 runs (80 atoms): 285 to 600 s each on 16 vCPUs (AMD EPYC, Intel Xeon)."]}